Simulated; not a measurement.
{"step": "Al(C2H5)Cl2* → AlCl2* + C2H5*", "face": "Al₃Ta(110)", "about": "Part of a network of reactions for the thermal atomic layer deposition of Al3Ta on itself. The slab was cut from the crystal at rev-vdW-DF2's lattice (a = 3.846, c = 8.550 Å), and is 8.1 Å thick, with its lowest 57% of atoms held and Al outermost. In rev-vdW-DF2 it had the lowest surface energy of 23 endings of 9 low-index faces that aren't polar, each in its smallest cell, at chemical potentials midway between those of the film's equilibria with its two neighbouring solids. In rev-vdW-DF2's tests of this slab with Cl, CO and an adatom, a finer k-mesh than the energies' moved an energy of adsorption by up to 0.01 eV (0.7%), a wider cell (where the site was the same) by 0.01 eV (0.6%), and more held layers by 0.04 eV (2.3%), where the percentages are of those energies' mean size.", "method": "Plane-wave PAW DFT in our DFT code. rev-vdW-DF2 made the structures and vibrations, from starts that learned potentials proposed, and r²SCAN+rVV10, optB88-vdW and RPBE are single points on those structures. optB88-vdW is close kin to rev-vdW-DF2, so their agreement shows little, and RPBE has no dispersion, so it binds large fragments too weakly. A star marks what is adsorbed. Each fragment is alone in its cell on a clean face, where a film that grows is crowded and rough. Energies are electronic, with no zero-point energy unless they say so. The slab is Al66Ta18, with its lowest 48 atoms held, in a cell of 1.40 nm² by 25 Å, with a dipole correction. Its k-mesh is 2×2 shifted for structures and 3×3 for energies, which are extrapolated from a Gaussian smearing of 0.2 eV. Each energy had a search for lower electronic states. rev-vdW-DF2's also tested for a magnet, and the other methods have spin only where it found one. Wavenumbers are with the slab held still, so by the reduced mass the stretch of a bond to one of its atoms is too low, by up to about half where that atom is much the lighter. Reactants and products are each at their lowest found, and apart, from runs that aren't among those timed here. Free molecules and solids were relaxed in rev-vdW-DF2 too, in cells and meshes of their own, and each method has one cutoff for them and the slab. Atoms count as bonded within 1.22 times the sum of their covalent radii plus 0.1 Å, and hollows of different stacking aren't told apart.", "search": "The learned potential PET-MAD began 18 scans and 40 guesses with the bonds half made, and refined the lowest, which it also tried at 24 other places. Another learned potential climbed from 32 copies of the lowest tops. DFT tried 3 of the lowest paths, and a lower one may exist. Moves between sites and conformers are taken to be faster than the step. One calculator jumped between all these structures, which is the likely cause of any warning on its trajectory's energy.", "known_errors": ["Against 15 barriers of small molecules on Ru, Rh, Ir and NiAl, derived from measurements (three are those of functionals that match molecular beams, one of them RPBE), the mean absolute error was 0.41 eV (46% of the mean size) in rev-vdW-DF2, 0.50 (55%) in r²SCAN+rVV10, 0.35 (39%) in optB88-vdW and 0.16 (18%) in RPBE. On average rev-vdW-DF2 put the 7 from the gas 0.56 eV (77%) too low, the 5 splittings on the surface 0.29 eV (31%) too low and the 3 recombinations 0.28 eV (22%) too high. In rev-vdW-DF2, 29 differences between them of over 0.2 eV (0.87 on average) were 58% off, and 86% had the right sign. So rev-vdW-DF2 missed our pass mark (0.2 eV and 25%, with differences under 50% off and 85% right in sign). RPBE met it. Trends between faces are barely tested. No measured case had a halogen, a precursor or a large ligand, or was on Mo or a silicide.", "In all 26 whole reactions that were checked against tabulated enthalpies (of metal halides, carbonyls and RuO₄), all four methods put the way from the gaseous precursor to the film too far uphill, by a mean 1.6 to 1.9 eV a molecule (47% to 57% of the mean size). Their spread doesn't show this error, and how it's shared among the steps is unknown.", "A random 162 steps were searched again on PET-MAD alone, about three times as hard and from another seed. In rev-vdW-DF2 its top was over 0.1 eV lower (about 14% of a typical barrier) in 24, and that much higher in 11. Only 10 of the lower ones were converged saddles that lead to the products, and those were at most 0.5 eV lower.", "As a test of the program alone, VASP made r²SCAN+rVV10 single points on the same structures for 1099 steps of smaller fragments without spin. Its barriers differed from our DFT code's by a mean 0.004 eV (0.6% of their mean size), and by at most 0.03."], "outcome": "The top is a saddle that was converged on DFT's forces, with a negative curvature along its mode. DFT relaxations from its two sides gave the structures before and after it. Those could stop at 0.05 eV/Å, so either may be a shelf and no true minimum. The saddle's mode hardly changes the reacting Al–C distance, so it's mainly another motion, such as a turn, a slide or an approach to the slab.", "top_above_the_reactants_eV": {"rev-vdW-DF2": 0.66, "r²SCAN+rVV10": 0.72, "optB88-vdW": 0.67, "RPBE": 0.68, "range": "0.06 eV, 9% of their mean size (0.06 eV without RPBE)"}, "top_above_the_free_molecule_eV": {"rev-vdW-DF2": -1.41, "r²SCAN+rVV10": -1.48, "optB88-vdW": -1.4, "RPBE": -0.4, "range": "1.08 eV, 92% of their mean size (0.08 eV without RPBE)", "signs": "agree"}, "reaction_energy_eV": {"rev-vdW-DF2": 0.6, "r²SCAN+rVV10": 0.7, "optB88-vdW": 0.61, "RPBE": 0.46, "range": "0.24 eV, 41% of their mean size (0.10 eV without RPBE)", "signs": "agree"}, "rates": {"about": "By transition-state theory, at kT/h over the highest in free energy of the top and the two sides, with no tunnelling, diffusion or count of equivalent paths. Where two fragments meet, a constant is per site, and is to be multiplied by both coverages. The adsorbate's atoms vibrate harmonically on a rigid slab, with imaginary modes and those under 50 cm⁻¹ raised to that, which understates the entropy of what is loosely bound.", "°C": [200, 300, 400], "forward": {"rev-vdW-DF2_zero_point_change_to_the_top_eV": -0.01, "rev-vdW-DF2_prefactor_over_the_top_at_300_°C_per_s": "2.4e+12", "log10_rate_constant_per_s": {"rev-vdW-DF2": [5.4, 6.6, 7.5], "r²SCAN+rVV10": [4.7, 6.1, 7.0], "optB88-vdW": [5.3, 6.6, 7.4], "RPBE": [5.2, 6.4, 7.3], "range": [0.7, 0.5, 0.5], "range_without_RPBE": [0.7, 0.5, 0.5]}}, "backward": {"rev-vdW-DF2_zero_point_change_to_the_top_eV": 0.01, "rev-vdW-DF2_prefactor_over_the_top_at_300_°C_per_s": "3.3e+11", "log10_rate_constant_per_s": {"rev-vdW-DF2": [10.8, 10.9, 11.0], "r²SCAN+rVV10": [11.1, 11.2, 11.2], "optB88-vdW": [10.8, 10.9, 11.0], "RPBE": [9.0, 9.4, 9.7], "range": [2.1, 1.8, 1.5], "range_without_RPBE": [0.3, 0.3, 0.2]}}, "from_the_gas": {"about": "Of an ideal gas that is trapped at every collision, and then either leaves or takes this step, on 15 sites a nm².", "collisions_per_site_and_s_at_10_Pa": [7200.0, 6500.0, 6000.0], "log10_chance_per_collision": {"rev-vdW-DF2": [0.0, 0.0, 0.0], "r²SCAN+rVV10": [0.0, 0.0, 0.0], "optB88-vdW": [0.0, 0.0, 0.0], "RPBE": [-1.8, -2.4, -2.8], "range": [1.8, 2.4, 2.8], "range_without_RPBE": [0.0, 0.0, 0.0]}}}, "in_rev-vdW-DF2": {"apart": {"Al(C2H5)Cl2*": "Al to 4 Al and 1 Ta; Cl to 1 Al (×2)", "AlCl2*": "Al to 4 Al and 1 Ta; Cl to 1 Al", "C2H5*": "C to 1 Al"}, "along_the_path": {"before": {"eV_against_the_top_on_the_structures_mesh": -0.32, "parting_Al1–C2_Å": 2.25, "bonded": "Al to 3 Al and 1 Ta; C to 1 Al; Cl to 1 Al"}, "top": {"eV_against_the_top_on_the_structures_mesh": 0.0, "parting_Al1–C2_Å": 3.35, "bonded": "Al to 4 Al and 1 Ta; C to 1 Al; Cl to 1 Al"}, "after": {"eV_against_the_top_on_the_structures_mesh": -0.03, "parting_Al1–C2_Å": 3.26, "bonded": "Al to 4 Al and 1 Ta; C to 1 Al; Cl to 1 Al (×2)"}}, "at_the_top": {"bonds_to_the_slab_Å": {"Al1–Ta(s)": [2.62], "Al1–Al(s)": [2.79, 2.83, 3.11, 3.12], "C2–Al(s)": [2.04], "Cl9–Al(s)": [2.56]}, "own_bonds_Å": {"C2–C5": 1.53, "Al1–Cl9": 2.25, "Al1–Cl10": 2.2}, "bader_charge_e": -1.14, "bader_charges_e": {"Al1": 1.24, "C2": -0.63, "C5": 0.03, "Cl9": -0.85, "Cl10": -0.81}, "work_function_eV": {"clean": 4.01, "with_it": 4.31}, "d_band_centre_of_the_bonded_atoms_when_clean_eV": 0.47, "largest_move_of_a_slab_atom_Å": 0.31, "wavenumbers_cm-1": "30i 46 61 73 91 127 132 154 160 192 206 224 386 424 436 600 877 922 981 1139 1201 1367 1401 1414 1448 2887 2913 2934 2957 2972", "structure_Å": "Al1 0.00 0.00 1.40; C2 1.98 -2.54 2.30; H3 2.72 -3.36 2.35; H4 1.06 -2.95 2.74; C5 2.48 -1.34 3.11; H6 1.75 -0.52 3.16; H7 3.40 -0.91 2.68; H8 2.70 -1.61 4.16; Cl9 -1.25 -1.53 2.48; Cl10 0.02 1.69 2.81; Ta(s) 0.37 -0.06 -1.19; Al(s) 1.79 -2.29 0.29; Al(s) -1.02 2.17 -0.04; Al(s) -1.03 -2.25 0.03; Al(s) 1.78 2.11 -0.04"}}, "notes": ["No barrier was sought between the gas and its adsorbed state."], "run_times": ["a search for a fragment's poses with the learned potential PET-MAD (94 atoms): 695 s on 16 vCPUs (AMD EPYC).", "a search for a step's saddles with the learned potential PET-MAD (94 atoms): 2,050 s on 16 vCPUs (Intel Xeon).", "rev-vdW-DF2 search for a saddle and its ends in our DFT code, with the learned potential PET-MAD choosing the steps, 2 runs (94 atoms): 338 to 847 s each on 16 vCPUs (AMD EPYC).", "rev-vdW-DF2 relaxation of a slab in our DFT code (84 atoms): 35 s on 16 vCPUs (AMD EPYC).", "rev-vdW-DF2 single point on a slab in our DFT code, with a search for lower electronic states, 3 runs (84 to 94 atoms): 18 to 394 s each on 16 vCPUs (AMD EPYC, Intel Xeon).", "r²SCAN+rVV10 single point on a slab in our DFT code, with a search for lower electronic states, 2 runs (84 to 94 atoms): 126 to 364 s each on 16 vCPUs (AMD EPYC, Intel Xeon).", "optB88-vdW single point on a slab in our DFT code, with a search for lower electronic states, 2 runs (84 to 94 atoms): 29 to 49 s each on 16 vCPUs (AMD EPYC).", "RPBE single point on a slab in our DFT code, with a search for lower electronic states, 2 runs (84 to 94 atoms): 28 to 161 s each on 16 vCPUs (AMD EPYC, Intel Xeon).", "searches for saddles and their ends with a learned potential, and not DFT (94 atoms): 32 s on one shared H100.", "rev-vdW-DF2 force constants of an adsorbate by finite differences in our DFT code, 2 runs (94 atoms): 577 to 968 s each on 16 vCPUs (AMD EPYC, Intel Xeon)."]}